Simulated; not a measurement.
{"formula": "Li13Sn5", "space_group": "P-3m1", "property": "surface energy and work function", "of": {"face": "(1 0 -1 0)", "terminations": ["half a plane of Li4Sn2, with Li4Sn2 at 1.35 Å beneath it as cut", "half a plane of Li4Sn2, with Li5Sn at 1.35 Å beneath it as cut"]}, "method": {"name": "r²SCAN on a slab", "program": "dft", "known_error": "In our r²SCAN tests, work functions were 0.2 eV too low on average and up to 0.7 (37 faces of 16 crystals), and five elements' mean surface energies within 21% of measurement; compounds' are untested."}, "notes": ["The surface stress is rough: in our test on one face of a metal, it went from 0.8 to 1.9 N/m with the mesh and the thickness.", "The cut leaves half of one plane on each side, and a face that ends in a whole plane can have very different values.", "The cut breaks 31.3 Li–Sn (2.86 to 3.31 Å), 22.5 Li–Li (2.81 to 3.28 Å) and 1.3 Sn–Sn (2.88 Å) bonds per nm², for the two new faces together.", "The slab's two sides differ, so its energy and stress are their means, and any pair of numbers is in the order of the terminations.", "The slab is bare and stoichiometric. A learned potential (PET-OMat) chose its cut and starting positions, from which r²SCAN relaxed it, with its middle held. A reconstruction may have been missed, and no other thickness was tried.", "The values leave out spin–orbit coupling."], "values": {"mean_surface_energy_J_per_m2": 0.8, "work_function_eV": [3.42, 3.43], "mean_tensile_surface_stress_averaged_over_directions_N_per_m": 0.1, "outer_atoms_move_out_from_slab_middle_A": [{"Li": {"least": -0.16, "greatest": 0.1}, "Sn": -0.48}, {"Li": {"least": -0.28, "greatest": 0.07}, "Sn": -0.52}]}, "structure": {"cell": {"a": 4.684, "c": 17.044}, "sites": [["Li", "1a", 0, 0, 0], ["Li", "2c", 0, 0, 0.1723], ["Li", "2c", 0, 0, 0.337], ["Li", "2d", "1/3", "2/3", 0.0534], ["Li", "2d", "1/3", "2/3", 0.2171], ["Li", "2d", "1/3", "2/3", 0.3891], ["Li", "2d", "1/3", "2/3", 0.5541], ["Sn", "1b", 0, 0, 0.5], ["Sn", "2d", "1/3", "2/3", 0.7226], ["Sn", "2d", "1/3", "2/3", 0.8913]], "relaxed_in": "r²SCAN", "starting_structure": "a measured one from the Crystallography Open Database", "slab": {"atoms": 54, "thickness_A": 12.2, "surface_cell": {"a": 4.68, "b": 17.04, "gamma": 90.0}}}, "ground_state": {"method": "r²SCAN", "program": "dft", "energy_above_hull_meV_per_atom": 0, "magnetic_order": "none"}, "notes_on_the_results": {"notes": ["Another cut of this face gives 0.81 J/m², as the mean of its two sides.", "Another cut of this face gives 0.86 J/m²."]}, "run_times": {"this_property": ["The learned potential PET-OMat, first guess at the structure, which DFT may not use (18 atoms): 10 s on 4 vCPUs (AMD EPYC).", "The learned potential PET-OMat, screening and relaxations of candidate slabs, 4 runs: from 91 s (at most 112 atoms, 1 face) to 4.8 min (at most 112 atoms, 13 faces) on 16 vCPUs (AMD EPYC), summing to 12 min.", "r²SCAN relaxation in a fixed cell, 7 runs (cell with vacuum): from 10 s (18 atoms, 64 k-points, 4 steps) to 4.3 min (108 atoms, 12 k-points, 6 steps) on 16 vCPUs, summing to 8.9 min.", "r²SCAN single point, 12 runs: from 8 s (18 atoms, 144 k-points, cell with vacuum) to 2.3 min (54 atoms, 48 k-points, cell with vacuum) on 16 vCPUs, summing to 11 min.", "Together these used 8.6 vCPU-hours.", "These runs were for 7 cuts of its faces together."]}}